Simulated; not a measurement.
{"formula": "K2CO3", "space_group": "C2/c", "property": "band gap under pressure", "method": {"name": "r²SCAN, from cells of slightly less and more volume with the shape and atoms relaxed, at 0 K", "program": "dft", "known_error": "In our tests of r²SCAN on nine mostly stiff crystals without moments, the gap's dE/d ln V was on average 1.0 eV from the measured one and its dE/dP 7 meV per GPa, though a soft crystal's error per GPa can be many times that."}, "notes": ["The remaining notes are on the crystal's structure and ground state.", "The gap in r²SCAN is typically 20 to 30% too narrow, by our tests."], "caution": "Some of these results are doubtful; see the notes after them.", "structure": {"cell": {"a": 5.592, "b": 10.033, "c": 6.752, "beta": 100.83}, "sites": [["K", "4a", 0, 0, 0], ["K", "4e", 0, 0.3344, 0.25], ["C", "4e", 0, 0.6681, 0.25], ["O", "4e", 0, 0.7969, 0.25], ["O", "8f", 0.1719, 0.3959, 0.6872]], "relaxed_in": "r²SCAN", "starting_structure": "a calculated one from the Materials Project"}, "values": {"gap_slope_with_pressure_meV_per_GPa": 171, "gap_slope_with_log_volume_eV": -5.64, "least_direct_gap_slope_with_log_volume_eV": -5.64, "hydrostatic_bulk_modulus_GPa": 33.0}, "ground_state": {"method": "r²SCAN", "program": "dft", "energy_above_hull_meV_per_atom": 0, "band_gap_eV": 4.61, "magnetic_order": "none"}, "notes_on_the_results": {"notes": ["With 2% less and more volume (steps of 0.02 in ln V), and the shape and atoms relaxed, the pressure changes by +0.70 and −0.61 GPa, which is a bulk modulus of 33.0 GPa. Each 1% of volume changes a by 0.27%, b by 0.11% and c by 0.54%, and the angles too.", "The r²SCAN gap changes by +114 meV when squeezed and by −112 meV when stretched, so dE/d ln V is −5.64 eV and dE/dP is 171.1 meV per GPa.", "The gap stays direct, so the least direct gap has nearly the same slope.", "In this method a strain lowers the structure's energy, so it is mechanically unstable, and these results are for it with its symmetry kept."]}, "run_times": {"this_property": ["r²SCAN relaxation in a fixed cell, 7 runs (12 atoms, 245 k-points): from 12 s (2 steps) to 22 s (4 steps) on 16 vCPUs (AMD EPYC), summing to 1.8 min.", "r²SCAN single point with band energies, 3 runs (12 atoms): from 13 s (60 k-points, bands at 52 k-points) to 14 s (48 k-points, bands at 52 k-points) on 4 vCPUs (AMD EPYC), summing to 40 s.", "Together these used 31 vCPU-minutes."]}}